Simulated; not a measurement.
{"formula": "PbIn2SnCl6", "space_group": "R3", "property": "Bader charges", "method": {"name": "r²SCAN+rVV10, with Bader's analysis of the density", "program": "our DFT code", "known_error": "In our tests on over 100 crystals, our DFT code's and VASP's mean charges of an element differed by 0.01 e in the median, and by about 0.3 e at most, in perchlorates, where our DFT code's match a calculation with all the electrons."}, "notes": ["A Bader charge is not an oxidation state: in a salt it's usually smaller, and in an alloy it also counts how the atoms share the space.", "Our own script averages the atoms' charges, and gives any maximum of the density on a bond between two like atoms of a non-metal or metalloid to those atoms.", "The values leave out spin–orbit coupling.", "The remaining notes are on the crystal's structure and ground state.", "Without spin–orbit coupling, the gap in r²SCAN+rVV10 of a halide of Tl or Pb is typically about 10% too narrow.", "With spin–orbit coupling a gap in r²SCAN+rVV10 is usually too narrow, so it needn't be nearer the real one than the gap without."], "caution": "The crystal's structure or ground state is in some doubt; see the notes after the results.", "values": {"mean_charges_e": {"Pb": 1.3, "In": 0.8, "Sn": 1.32, "Cl": -0.7}, "mean_basin_volumes_Å3": {"Pb": 25.2, "In": 30.3, "Sn": 23.9, "Cl": 30.3}}, "structure": {"cell": {"a": 8.084, "c": 15.442}, "sites": [["Pb", "3a", 0, 0, 0], ["In", "3a", 0, 0, 0.259], ["In", "3a", 0, 0, 0.7598], ["Sn", "3a", 0, 0, 0.5031], ["Cl", "9b", 0.0643, 0.4225, 0.7856], ["Cl", "9b", 0.068, 0.6355, 0.2821]], "relaxed_in": "r²SCAN+rVV10", "starting_structure": "a calculated one from the Alexandria database"}, "ground_state": {"method": "r²SCAN+rVV10", "program": "our DFT code", "energy_above_hull_meV_per_atom": 63, "magnetic_order": "none"}, "notes_on_the_results": {"notes": ["The remaining notes are on the crystal's structure and ground state.", "The crystal's relaxation moved far from the starting structure."]}, "run_times": {"this_property": ["Our DFT code, r²SCAN+rVV10 single point with Bader charges (10 atoms, 162 k-points): 30 s on 4 vCPUs (Intel Xeon)."]}}